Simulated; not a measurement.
{"material": "amorphous Hf₀.₈Mg₀.₂O₁.₈ on monolayer MoS₂", "family": "amorphous insulators on monolayer channels", "design": {"channel": "MoS2", "host": "Hf", "guest": "Mg", "share": 0.2, "nitrogen": 0}, "what": "one periodic stack of amorphous Hf₀.₈Mg₀.₂O₁.₈ and monolayer MoS₂, with two interfaces", "formula": "Hf32Mg8Mo12H8O76S24", "method": "A stack is periodic, with one perfect trigonal prismatic sheet of 12 formula units between the two faces of a film of the insulator. The film was melted and quenched alone by the learned potential PET-MAD, with every mass set to 25 u, and four hydrogens on each face, which extra anions balance (two H₂O in an oxide). Restraints kept it within 21 Å, the anions apart, and each hydrogen on an anion near its face. That potential, with D3's dispersion, laid the sheet on the film and set the stack's height. Then r²SCAN+rVV10 relaxed its atoms for up to about eight steps at Γ, and r²SCAN at one other k-point lined up the sheet and the film's middle by the potentials at their atoms. The insulator's edges are medians over 6 cells of the glass alone, which PET-MAD quenched and r²SCAN relaxed. They are from PBE0 with 1/ε∞ of exact exchange, in one snapshot of PET-MAD's zero-point and 300 K vibrations. The sheet is cut from the 2H crystal, as r²SCAN+rVV10 relaxes that. Its edges are the free sheet's in HSE06, each moved as spin–orbit coupling moves r²SCAN's. The code is our DFT code, but for the crystal, the spin–orbit shifts and the glass's ε∞, which are VASP's.", "check_against_measurements": {"summary": "This method failed its check, against 20 barriers for holes by photoemission on MoS₂ and WS₂ of one or more layers. A change of insulator was 1.31 eV off (root mean square), where 0.5 was allowed and predicting no change gives 1.28. The values were 1.0 eV off, and the worst, one each of TiO₂ and ZnO, 2.5 eV. Three changes of channel on silica were 0.95 eV off, against 0.57. Six conduction edges by internal photoemission were from 0.4 eV too low to 1.4 eV too high. These figures are from before hydrogen was tethered to the anions in the melt. The channel's gap, which the barrier for electrons subtracts, is unchecked, as are the density, the permittivity and the bonds.", "properties": {}}, "caveats": ["The barriers rest on the dipoles of the film's faces, which the potential and the assumed amount of hydrogen set, and the standard errors leave that out. The potential feels no long-range field, and nothing keeps a film unpolarised. So a stack's barriers are for the film's middle, between faces whose own can differ by 2 eV. An insulator that is grown on a sheet may meet it quite differently, and its screening of the sheet's gap isn't included.", "A stack has a gap if r²SCAN gives it over 0.3 eV at its one k-point. The others are averaged in, and the mean is unsound if they are the majority.", "By our own rule, a cell is partly crystallised if its cations' strongest Bragg peak is over half a perfect crystal's. Glassy ones have 0.15 to 0.4 of it, and some lie between.", "The hybrid's gaps of these glasses can miss those of real films by about 2 eV either way. Silica's is 9.9 eV against a measured 8.9 (Afanas'ev and Stesmans, 2000).", "The quick quench leaves defects in some films, such as molecules of water, or silicon with under four anions."], "against_photoemission": "This very pair wasn't compared. In the check's HfO₂ on multilayer MoS₂, the barrier for holes is 0.19 eV above the median of 2 series of measurements (whose values span 0.2 eV). This design may miss by another amount.", "this_stack": {"electron_barrier_ev": 2.83, "hole_barrier_ev": 1.27, "r2scan_gap_at_one_k_point_ev": 2.103}, "mean_of_all_stacks": {"electron_barrier_ev": 2.757, "hole_barrier_ev": 1.343, "percent_with_a_gap": 100.0}, "partly_crystallised": false, "strongest_bragg_peak_of_the_cations": 0.234, "closest_pair_across_without_hydrogen": {"atoms": "S–O", "angstrom": 2.85}, "hydrogens_on_no_anion": 0, "oxygens_with_two_or_more_hydrogens": 0, "quench_ps": 14.4, "structure_from_learned_potential": {"lattice_angstrom": [[11.0, 0.0, 0.0], [-5.5, 9.526, 0.0], [0.0, 0.0, 23.437]], "sites_fractional": [["Mo", 0.1766, 0.6724, 0.0758], ["S", 0.8423, 0.34, 0.0086], ["S", 0.8416, 0.3366, 0.141], ["Mo", 0.343, 0.0055, 0.0748], ["S", 0.0089, 0.6725, 0.0107], ["S", 0.0092, 0.6728, 0.1424], ["Mo", 0.1776, 0.1722, 0.0738], ["S", 0.8424, 0.8376, 0.0087], ["S", 0.8423, 0.8408, 0.1417], ["Mo", 0.3428, 0.505, 0.0752], ["S", 0.0098, 0.1727, 0.0075], ["S", 0.0129, 0.1738, 0.1392], ["Mo", 0.5077, 0.8377, 0.0745], ["S", 0.1769, 0.5061, 0.0091], ["S", 0.1758, 0.5047, 0.1415], ["Mo", 0.5082, 0.3381, 0.0751], ["S", 0.1757, 0.0039, 0.0084], ["S", 0.1777, 0.0073, 0.141], ["Mo", 0.6751, 0.6727, 0.0757], ["S", 0.3434, 0.3396, 0.0082], ["S", 0.3418, 0.338, 0.1412], ["Mo", 0.8424, 0.0055, 0.074], ["S", 0.5089, 0.6714, 0.0088], ["S", 0.5082, 0.6725, 0.1416], ["Mo", 0.6743, 0.1719, 0.0742], ["S", 0.3418, 0.8383, 0.0089], ["S", 0.3435, 0.8398, 0.1417], ["Mo", 0.8415, 0.5052, 0.076], ["S", 0.5084, 0.1723, 0.0083], ["S", 0.509, 0.1721, 0.1411], ["Mo", 0.0092, 0.8398, 0.0758], ["S", 0.6755, 0.506, 0.0099], ["S", 0.6741, 0.5056, 0.1419], ["Mo", 0.0097, 0.3391, 0.0742], ["S", 0.6745, 0.0051, 0.0078], ["S", 0.6732, 0.0049, 0.1396], ["Hf", 0.0977, 0.947, 0.5679], ["O", 0.8489, 0.3065, 0.8167], ["O", 0.4835, 0.0718, 0.424], ["Hf", 0.6176, 0.1407, 0.5127], ["Mg", 0.5514, 0.8225, 0.6531], ["O", 0.0725, 0.9617, 0.2731], ["O", 0.8634, 0.1216, 0.3526], ["O", 0.9264, 0.133, 0.5056], ["O", 0.1226, 0.6097, 0.6223], ["O", 0.3002, 0.752, 0.7687], ["O", 0.184, 0.9088, 0.4191], ["Hf", 0.3356, 0.4951, 0.685], ["O", 0.0065, 0.045, 0.6095], ["O", 0.8699, 0.6906, 0.7771], ["O", 0.8568, 0.5514, 0.8909], ["Hf", 0.9473, 0.7878, 0.4315], ["O", 0.3754, 0.3648, 0.7281], ["O", 0.4077, 0.637, 0.6136], ["O", 0.1541, 0.4017, 0.8404], ["O", 0.9947, 0.7096, 0.3528], ["Mg", 0.8396, 0.2413, 0.2957], ["Hf", 0.54, 0.8398, 0.7771], ["O", 0.9779, 0.4364, 0.3937], ["O", 0.8699, 0.22, 0.7176], ["Mg", 0.4052, 0.738, 0.3252], ["Hf", 0.1163, 0.6208, 0.7118], ["O", 0.1697, 0.814, 0.532], ["O", 0.2278, 0.3235, 0.6326], ["O", 0.5863, 0.9132, 0.3102], ["O", 0.4902, 0.2944, 0.6274], ["O", 0.2087, 0.4179, 0.5246], ["Hf", 0.7649, 0.9297, 0.5279], ["O", 0.706, 0.436, 0.3792], ["Hf", 0.5907, 0.7356, 0.4228], ["O", 0.6715, 0.5439, 0.6718], ["Hf", 0.899, 0.9565, 0.298], ["O", 0.471, 0.8348, 0.4048], ["Hf", 0.5461, 0.3543, 0.7129], ["Hf", 0.9946, 0.6116, 0.5592], ["O", 0.7277, 0.9127, 0.6096], ["Hf", 0.8457, 0.5004, 0.8108], ["Hf", 0.9657, 0.1189, 0.4218], ["Hf", 0.8708, 0.6918, 0.6905], ["O", 0.7216, 0.8539, 0.8171], ["Hf", 0.8666, 0.049, 0.6734], ["O", 0.7461, 0.9433, 0.4298], ["O", 0.1418, 0.959, 0.8062], ["O", 0.9539, 0.7521, 0.6059], ["O", 0.0522, 0.5786, 0.7966], ["O", 0.5952, 0.9531, 0.5124], ["Hf", 0.3189, 0.8548, 0.4577], ["O", 0.1686, 0.4676, 0.7249], ["O", 0.3518, 0.0982, 0.3147], ["Hf", 0.0869, 0.2397, 0.5695], ["O", 0.3931, 0.2883, 0.4218], ["O", 0.6323, 0.3354, 0.4961], ["O", 0.9476, 0.087, 0.8323], ["Hf", 0.413, 0.5772, 0.5342], ["O", 0.997, 0.9757, 0.3796], ["O", 0.8188, 0.4599, 0.5939], ["O", 0.3874, 0.5493, 0.4421], ["O", 0.653, 0.1885, 0.3297], ["O", 0.3712, 0.1159, 0.7179], ["O", 0.6166, 0.7206, 0.5084], ["O", 0.6732, 0.9595, 0.7149], ["Hf", 0.0877, 0.5874, 0.3354], ["O", 0.9354, 0.8937, 0.5], ["Mg", 0.2991, 0.756, 0.5888], ["O", 0.6314, 0.2218, 0.6944], ["O", 0.2439, 0.0319, 0.6254], ["O", 0.5129, 0.63, 0.348], ["O", 0.6467, 0.3683, 0.7855], ["O", 0.417, 0.0826, 0.5354], ["O", 0.9261, 0.2309, 0.6147], ["Mg", 0.6741, 0.1816, 0.7722], ["O", 0.4798, 0.6836, 0.7204], ["Hf", 0.1516, 0.4906, 0.4536], ["O", 0.196, 0.1483, 0.5249], ["O", 0.4808, 0.44, 0.5409], ["O", 0.0446, 0.1178, 0.7306], ["Mg", 0.6766, 0.5913, 0.3315], ["O", 0.8948, 0.6191, 0.4808], ["Hf", 0.8161, 0.3135, 0.6504], ["O", 0.2436, 0.5303, 0.3332], ["Hf", 0.284, 0.9386, 0.7638], ["O", 0.66, 0.1723, 0.5946], ["O", 0.1689, 0.6679, 0.9047], ["O", 0.9933, 0.4612, 0.5046], ["Hf", 0.4535, 0.0932, 0.6344], ["O", 0.1204, 0.8046, 0.71], ["O", 0.9583, 0.4419, 0.2743], ["Hf", 0.9542, 0.9366, 0.7867], ["O", 0.7507, 0.703, 0.4049], ["O", 0.3187, 0.6975, 0.5107], ["Hf", 0.9996, 0.2625, 0.7914], ["O", 0.9019, 0.5068, 0.7033], ["Hf", 0.402, 0.2534, 0.5045], ["O", 0.7574, 0.2095, 0.4448], ["O", 0.4417, 0.7084, 0.8508], ["O", 0.8506, 0.0894, 0.2492], ["O", 0.1937, 0.6745, 0.416], ["O", 0.7706, 0.7677, 0.2879], ["Hf", 0.1669, 0.9054, 0.3304], ["O", 0.8678, 0.8693, 0.7058], ["Hf", 0.2228, 0.6014, 0.8384], ["O", 0.4978, 0.0003, 0.7913], ["Mg", 0.2233, 0.1677, 0.6825], ["O", 0.4747, 0.3858, 0.3201], ["Hf", 0.522, 0.2554, 0.3639], ["O", 0.4216, 0.8976, 0.6414], ["Hf", 0.3487, 0.4341, 0.3686], ["Hf", 0.6406, 0.0397, 0.3852], ["Mg", 0.6385, 0.4554, 0.588], ["O", 0.1404, 0.3113, 0.4114], ["Hf", 0.8166, 0.4218, 0.4443], ["O", 0.2443, 0.7817, 0.3056], ["H", 0.9662, 0.4629, 0.234], ["H", 0.6315, 0.9542, 0.2745], ["H", 0.8446, 0.0801, 0.2083], ["H", 0.3398, 0.1396, 0.2804], ["H", 0.0723, 0.6459, 0.9086], ["H", 0.4964, 0.6835, 0.8749], ["H", 0.7551, 0.925, 0.8467], ["H", 0.7895, 0.5302, 0.9207]]}, "structure_after_r2scan": {"lattice_angstrom": [[11.0, 0.0, 0.0], [-5.5, 9.526, 0.0], [0.0, 0.0, 23.437]], "sites_fractional": [["Mo", 0.212, 0.742, 0.0775], ["S", 0.8805, 0.4103, 0.0102], ["S", 0.8781, 0.4085, 0.1425], ["Mo", 0.3788, 0.0754, 0.0767], ["S", 0.0461, 0.7436, 0.0111], ["S", 0.0458, 0.7425, 0.1446], ["Mo", 0.213, 0.2423, 0.077], ["S", 0.8791, 0.9089, 0.011], ["S", 0.8795, 0.9104, 0.1442], ["Mo", 0.3797, 0.5754, 0.0786], ["S", 0.0463, 0.2427, 0.0101], ["S", 0.0474, 0.2438, 0.1431], ["Mo", 0.5444, 0.9082, 0.0766], ["S", 0.2151, 0.5757, 0.0118], ["S", 0.212, 0.5756, 0.1447], ["Mo", 0.5456, 0.4088, 0.0774], ["S", 0.2116, 0.0751, 0.0104], ["S", 0.2139, 0.0765, 0.1439], ["Mo", 0.7125, 0.7431, 0.0781], ["S", 0.3793, 0.4098, 0.0109], ["S", 0.3792, 0.4077, 0.1445], ["Mo", 0.8789, 0.0762, 0.0768], ["S", 0.5454, 0.741, 0.011], ["S", 0.5462, 0.7438, 0.1447], ["Mo", 0.7115, 0.2425, 0.0761], ["S", 0.3772, 0.9073, 0.01], ["S", 0.3789, 0.9092, 0.1437], ["Mo", 0.8795, 0.5769, 0.0773], ["S", 0.5448, 0.2428, 0.0098], ["S", 0.5455, 0.2417, 0.1435], ["Mo", 0.046, 0.9095, 0.078], ["S", 0.7122, 0.5768, 0.0113], ["S", 0.7123, 0.5756, 0.1443], ["Mo", 0.0467, 0.4095, 0.077], ["S", 0.7117, 0.0751, 0.0098], ["S", 0.7093, 0.0759, 0.1423], ["Hf", 0.0865, 0.9272, 0.5644], ["O", 0.8357, 0.2909, 0.8143], ["O", 0.4737, 0.0454, 0.4253], ["Hf", 0.6057, 0.1209, 0.5136], ["Mg", 0.5311, 0.7967, 0.654], ["O", 0.066, 0.9386, 0.2676], ["O", 0.8612, 0.0938, 0.3579], ["O", 0.9187, 0.1193, 0.5025], ["O", 0.1089, 0.5887, 0.6215], ["O", 0.2831, 0.7292, 0.7683], ["O", 0.1763, 0.8835, 0.4164], ["Hf", 0.3157, 0.4698, 0.6844], ["O", 0.9698, 0.0099, 0.598], ["O", 0.8565, 0.6733, 0.7746], ["O", 0.845, 0.5385, 0.8895], ["Hf", 0.943, 0.7603, 0.4281], ["O", 0.3618, 0.3436, 0.7265], ["O", 0.3888, 0.6122, 0.6147], ["O", 0.1379, 0.3867, 0.8396], ["O", 0.9872, 0.6839, 0.3503], ["Mg", 0.8502, 0.2317, 0.3079], ["Hf", 0.5231, 0.817, 0.7769], ["O", 0.9634, 0.4053, 0.3896], ["O", 0.8492, 0.1942, 0.7165], ["Mg", 0.4026, 0.716, 0.3266], ["Hf", 0.1012, 0.5981, 0.7112], ["O", 0.1562, 0.7918, 0.5302], ["O", 0.2097, 0.2966, 0.6322], ["O", 0.5847, 0.8924, 0.3114], ["O", 0.4795, 0.2758, 0.6251], ["O", 0.1957, 0.403, 0.5245], ["Hf", 0.7633, 0.9133, 0.5298], ["O", 0.6962, 0.4126, 0.3788], ["Hf", 0.5865, 0.7107, 0.4244], ["O", 0.6613, 0.5264, 0.6696], ["Hf", 0.8941, 0.9346, 0.2951], ["O", 0.4662, 0.8097, 0.4057], ["Hf", 0.5359, 0.3391, 0.7108], ["Hf", 0.9827, 0.5889, 0.5574], ["O", 0.703, 0.8877, 0.6097], ["Hf", 0.8308, 0.484, 0.809], ["Hf", 0.9656, 0.0781, 0.4245], ["Hf", 0.8618, 0.6744, 0.6875], ["O", 0.7067, 0.8327, 0.8165], ["Hf", 0.847, 0.0243, 0.6708], ["O", 0.7416, 0.916, 0.4308], ["O", 0.128, 0.9397, 0.8028], ["O", 0.9392, 0.7319, 0.6016], ["O", 0.0375, 0.5612, 0.7959], ["O", 0.6022, 0.9434, 0.5106], ["Hf", 0.3111, 0.8308, 0.4557], ["O", 0.1452, 0.438, 0.7233], ["O", 0.3449, 0.074, 0.3142], ["Hf", 0.074, 0.2208, 0.5674], ["O", 0.3906, 0.2685, 0.4232], ["O", 0.6236, 0.3172, 0.4976], ["O", 0.9344, 0.07, 0.8286], ["Hf", 0.4027, 0.563, 0.5341], ["O", 0.995, 0.9426, 0.3726], ["O", 0.808, 0.4393, 0.5932], ["O", 0.3764, 0.5265, 0.4431], ["O", 0.6509, 0.1649, 0.3328], ["O", 0.3569, 0.0955, 0.7162], ["O", 0.6118, 0.7019, 0.5103], ["O", 0.6575, 0.9327, 0.7149], ["Hf", 0.0843, 0.5673, 0.3345], ["O", 0.9407, 0.8912, 0.4891], ["Mg", 0.285, 0.7389, 0.5891], ["O", 0.6166, 0.2042, 0.6941], ["O", 0.2252, 0.016, 0.6239], ["O", 0.5061, 0.6037, 0.349], ["O", 0.6324, 0.353, 0.7844], ["O", 0.4051, 0.0623, 0.5367], ["O", 0.9146, 0.2118, 0.6139], ["Mg", 0.6577, 0.1631, 0.772], ["O", 0.4581, 0.6571, 0.7217], ["Hf", 0.135, 0.4533, 0.449], ["O", 0.186, 0.1325, 0.5235], ["O", 0.4681, 0.4232, 0.5409], ["O", 0.0287, 0.097, 0.7267], ["Mg", 0.6697, 0.5704, 0.33], ["O", 0.8822, 0.5973, 0.4804], ["Hf", 0.8014, 0.2912, 0.6499], ["O", 0.2349, 0.5045, 0.3363], ["Hf", 0.2689, 0.9167, 0.7609], ["O", 0.6462, 0.148, 0.596], ["O", 0.1434, 0.6496, 0.9058], ["O", 0.9832, 0.4409, 0.5013], ["Hf", 0.4385, 0.0739, 0.6339], ["O", 0.1038, 0.7815, 0.7073], ["O", 0.9555, 0.4223, 0.2741], ["Hf", 0.9401, 0.9176, 0.7839], ["O", 0.7455, 0.68, 0.4032], ["O", 0.3308, 0.6998, 0.5133], ["Hf", 0.9859, 0.2468, 0.7886], ["O", 0.8879, 0.4861, 0.7032], ["Hf", 0.3938, 0.2364, 0.5064], ["O", 0.7441, 0.1904, 0.4457], ["O", 0.4243, 0.6899, 0.8522], ["O", 0.8668, 0.0902, 0.2529], ["O", 0.1821, 0.6441, 0.4174], ["O", 0.7643, 0.7457, 0.2843], ["Hf", 0.1566, 0.8838, 0.3276], ["O", 0.8568, 0.8499, 0.7024], ["Hf", 0.2043, 0.5851, 0.84], ["O", 0.4817, 0.9783, 0.7895], ["Mg", 0.2126, 0.1498, 0.6842], ["O", 0.4623, 0.3551, 0.3198], ["Hf", 0.5149, 0.2287, 0.3649], ["O", 0.4025, 0.8767, 0.6445], ["Hf", 0.3429, 0.4081, 0.3696], ["Hf", 0.6374, 0.0156, 0.3888], ["Mg", 0.6294, 0.4401, 0.5861], ["O", 0.1336, 0.2777, 0.4106], ["Hf", 0.8068, 0.3984, 0.4438], ["O", 0.2403, 0.7605, 0.3064], ["H", 0.9448, 0.4379, 0.2343], ["H", 0.6217, 0.9423, 0.2762], ["H", 0.8798, 0.1042, 0.2124], ["H", 0.3319, 0.1227, 0.2825], ["H", 0.0454, 0.6259, 0.9073], ["H", 0.4795, 0.662, 0.8745], ["H", 0.742, 0.907, 0.8449], ["H", 0.7828, 0.5388, 0.9181]]}, "definitions": "The barrier for holes is the channel's valence edge less the insulator's, and that for electrons is the insulator's conduction edge less the channel's. By our own rule, the glass's valence edge passes over one filled level for every 20 anions, which in oxides usually puts it 0.2 to 0.7 eV under the highest, and with nitrogen can put it further. Its conduction edge passes over up to as many empty levels that are spread over fewer than ten atoms.", "run_times": ["r²SCAN and HSE06 on the channel in our DFT code, 2 runs (3 to 12 atoms): 8 to 30 s each on 16 vCPUs (AMD EPYC, Intel Xeon).", "melt, quench and vibrations of the glass with PET-MAD, 6 runs (98 atoms): 1,162 to 2,651 s each on 4 vCPUs (AMD EPYC, Intel Xeon).", "r²SCAN relaxation of the glass in our DFT code, 6 runs (98 atoms): 187 to 298 s each on 16 vCPUs (AMD EPYC).", "levels of the glass in our DFT code, once with HSE06 and twice with dielectric-dependent PBE0, 6 runs (98 atoms): 358 to 426 s each on 16 vCPUs (AMD EPYC).", "melt and quench of the film with PET-MAD, 16 runs (124 atoms): 1,850 to 2,844 s each on 4 vCPUs (AMD EPYC).", "relaxation of the sheet on the film with PET-MAD and D3, 16 runs (160 atoms): 450 to 684 s each on 4 vCPUs (AMD EPYC).", "r²SCAN+rVV10 relaxation of the stack in our DFT code, 16 runs (160 atoms): 81 to 270 s each on 16 vCPUs (AMD EPYC, Intel Xeon)."]}